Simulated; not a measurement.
{"series": "Al0.67Sc0.33N with n As on anion sites, in a cell of 48 formula units, stress-free", "what_changes": "the number n", "about": "These values are gathered from the members' own records, and the series may have further members that aren't given here. A pair of members is compared in the methods that have both. The methods disagree on it if two put it in opposite orders, each by more than any stated margin, and it's otherwise too close to tell if one is within that margin. Signs are counted likewise. A percentage is null where the mean size is within the margin. Agreement between methods doesn't show that they're right.", "quantities": [{"quantity": "the rock salt phase's energy over the wurtzite phase's, in meV per formula unit", "methods_and_checks": ["DFT, from structures that the learned potential PET-MAD proposed. Each semilocal functional has its own relaxations, and any other method is a single point on those of r²SCAN+rVV10. Rock salt's cations are always quasi-random. The nearest checks against measurements follow, for r²SCAN+rVV10. The dopant's share past which rock salt is lower than wurtzite, against where it first appears in films: 33% off on 4 values (mark 25%). This missed our marks. It's 49% against 35 to 40% in AlScN, 37% against 58% in ZnMgO, and 19% against 30% in AlCrN."], "members": [{"member": "n = 0 (Al32Sc16N48)", "r²SCAN+rVV10": 101.9, "r²SCAN": 147.4, "PBEsol": 26.4, "LDA": 3.3, "HSE06": 109.0}, {"member": "n = 1 (Al32Sc16N47As)", "r²SCAN+rVV10": 162.5, "r²SCAN": 206.4, "PBEsol": 84.4, "LDA": 63.5, "HSE06": 171.3}, {"member": "n = 2 (Al32Sc16N46As2)", "r²SCAN+rVV10": 199.8, "r²SCAN": 241.2, "PBEsol": 121.1, "LDA": 102.8, "HSE06": 207.8}, {"member": "n = 4 (Al32Sc16N44As4)", "r²SCAN+rVV10": 242.5, "r²SCAN": 281.2, "PBEsol": 160.0, "LDA": 144.7, "HSE06": 250.5}], "agreement": {"margin": 2.0, "all methods": {"on_each_member's_sign": {"agree": 4, "disagree": 0}, "on_each_pair's_order": {"agree": 6, "disagree": 0}}, "r²SCAN against r²SCAN+rVV10": {"on_each_member's_sign": {"agree": 4, "disagree": 0}, "on_each_pair's_order": {"agree": 6, "disagree": 0}, "mean_difference": 42.4, "mean_absolute_difference_as_percent_of_the_mean_size": 24.0, "mean_absolute_difference_in_changes_between_members_as_percent_of_their_mean_size": 5.0}, "PBEsol against r²SCAN+rVV10": {"on_each_member's_sign": {"agree": 4, "disagree": 0}, "on_each_pair's_order": {"agree": 6, "disagree": 0}, "mean_difference": -78.7, "mean_absolute_difference_as_percent_of_the_mean_size": 44.5, "mean_absolute_difference_in_changes_between_members_as_percent_of_their_mean_size": 4.7}, "LDA against r²SCAN+rVV10": {"on_each_member's_sign": {"agree": 4, "disagree": 0}, "on_each_pair's_order": {"agree": 6, "disagree": 0}, "mean_difference": -98.1, "mean_absolute_difference_as_percent_of_the_mean_size": 55.5, "mean_absolute_difference_in_changes_between_members_as_percent_of_their_mean_size": 1.5}, "HSE06 against r²SCAN+rVV10": {"on_each_member's_sign": {"agree": 4, "disagree": 0}, "on_each_pair's_order": {"agree": 6, "disagree": 0}, "mean_difference": 7.98, "mean_absolute_difference_as_percent_of_the_mean_size": 4.5, "mean_absolute_difference_in_changes_between_members_as_percent_of_their_mean_size": 1.1}}}, {"quantity": "the wurtzite phase's gap, in eV", "methods_and_checks": ["DFT, from structures that the learned potential PET-MAD proposed. Each semilocal functional has its own relaxations, and any other method is a single point on those of r²SCAN+rVV10. The gap counts a defect's level. The nearest checks against measurements follow. The HSE06 gap, against AlScN, AlBN, AlYN and ZnMgO films: 12% off on 13 values (mark 10%); the changes are 39% off; 7 of 8 go the right way. This missed our marks."], "members": [{"member": "n = 0 (Al32Sc16N48)", "r²SCAN+rVV10": 3.7, "r²SCAN": 3.75, "PBEsol": 3.19, "LDA": 3.14, "HSE06": 4.58}, {"member": "n = 1 (Al32Sc16N47As)", "r²SCAN+rVV10": 2.93, "r²SCAN": 2.96, "PBEsol": 2.49, "LDA": 2.42, "HSE06": 3.68}, {"member": "n = 2 (Al32Sc16N46As2)", "r²SCAN+rVV10": 2.51, "r²SCAN": 2.54, "PBEsol": 2.08, "LDA": 2.0, "HSE06": 3.18}, {"member": "n = 4 (Al32Sc16N44As4)", "r²SCAN+rVV10": 2.11, "r²SCAN": 2.13, "PBEsol": 1.72, "LDA": 1.65, "HSE06": 2.71}], "agreement": {"margin": 0.03, "all methods": {"on_each_member's_sign": {"agree": 4, "disagree": 0}, "on_each_pair's_order": {"agree": 6, "disagree": 0}}, "r²SCAN against r²SCAN+rVV10": {"on_each_member's_sign": {"agree": 4, "disagree": 0}, "on_each_pair's_order": {"agree": 6, "disagree": 0}, "mean_difference": 0.0325, "mean_absolute_difference_as_percent_of_the_mean_size": 1.2, "mean_absolute_difference_in_changes_between_members_as_percent_of_their_mean_size": 1.7}, "PBEsol against r²SCAN+rVV10": {"on_each_member's_sign": {"agree": 4, "disagree": 0}, "on_each_pair's_order": {"agree": 6, "disagree": 0}, "mean_difference": -0.442, "mean_absolute_difference_as_percent_of_the_mean_size": 15.7, "mean_absolute_difference_in_changes_between_members_as_percent_of_their_mean_size": 7.1}, "LDA against r²SCAN+rVV10": {"on_each_member's_sign": {"agree": 4, "disagree": 0}, "on_each_pair's_order": {"agree": 6, "disagree": 0}, "mean_difference": -0.51, "mean_absolute_difference_as_percent_of_the_mean_size": 18.1, "mean_absolute_difference_in_changes_between_members_as_percent_of_their_mean_size": 5.8}, "HSE06 against r²SCAN+rVV10": {"on_each_member's_sign": {"agree": 4, "disagree": 0}, "on_each_pair's_order": {"agree": 6, "disagree": 0}, "mean_difference": 0.725, "mean_absolute_difference_as_percent_of_the_mean_size": 25.8, "mean_absolute_difference_in_changes_between_members_as_percent_of_their_mean_size": 17.7}}}, {"quantity": "the barrier to uniform reversal by the layered hexagonal structure, in meV per formula unit", "methods_and_checks": ["DFT, from structures that the learned potential PET-MAD proposed. Each semilocal functional has its own relaxations, and any other method is a single point on those of r²SCAN+rVV10. A barrier is its top over the starting state, so it leaves out the larger climb from any lower structure on the way. Barriers have no measured values. The nearest checks against measurements follow, for r²SCAN+rVV10. The steepest slope of a uniform reversal's energy against its polarisation, in stress-free cells, against alloy films' coercive fields: 4.0 times as large on 9 values (mark 50%). This missed our marks. In clamped AlScN it's 6 times. Films switch by nuclei and moving walls. That slope's relative changes, against those of coercive fields: the changes are 39% off; 12 of 14 go the right way. This met our marks."], "members": [{"member": "n = 0 (Al32Sc16N48)", "r²SCAN+rVV10": 81.8, "r²SCAN": 91.2, "PBEsol": 52.7, "LDA": 46.0, "HSE06": 80.3}, {"member": "n = 1 (Al32Sc16N47As)", "r²SCAN+rVV10": 127.0, "r²SCAN": 136.5, "PBEsol": 91.8, "LDA": 85.1, "HSE06": 126.5}, {"member": "n = 2 (Al32Sc16N46As2)", "r²SCAN+rVV10": 152.7, "r²SCAN": 162.5, "PBEsol": 117.4, "LDA": 111.0, "HSE06": 152.9}, {"member": "n = 4 (Al32Sc16N44As4)", "r²SCAN+rVV10": 208.4, "r²SCAN": 217.9, "PBEsol": 163.6, "LDA": 157.6, "HSE06": 209.8}], "agreement": {"margin": 2.0, "all methods": {"on_each_member's_sign": {"agree": 4, "disagree": 0}, "on_each_pair's_order": {"agree": 6, "disagree": 0}}, "r²SCAN against r²SCAN+rVV10": {"on_each_member's_sign": {"agree": 4, "disagree": 0}, "on_each_pair's_order": {"agree": 6, "disagree": 0}, "mean_difference": 9.55, "mean_absolute_difference_as_percent_of_the_mean_size": 6.7, "mean_absolute_difference_in_changes_between_members_as_percent_of_their_mean_size": 0.3}, "PBEsol against r²SCAN+rVV10": {"on_each_member's_sign": {"agree": 4, "disagree": 0}, "on_each_pair's_order": {"agree": 6, "disagree": 0}, "mean_difference": -36.1, "mean_absolute_difference_as_percent_of_the_mean_size": 25.3, "mean_absolute_difference_in_changes_between_members_as_percent_of_their_mean_size": 11.6}, "LDA against r²SCAN+rVV10": {"on_each_member's_sign": {"agree": 4, "disagree": 0}, "on_each_pair's_order": {"agree": 6, "disagree": 0}, "mean_difference": -42.5, "mean_absolute_difference_as_percent_of_the_mean_size": 29.9, "mean_absolute_difference_in_changes_between_members_as_percent_of_their_mean_size": 11.1}, "HSE06 against r²SCAN+rVV10": {"on_each_member's_sign": {"agree": 4, "disagree": 0}, "on_each_pair's_order": {"agree": 6, "disagree": 0}, "mean_difference": -0.1, "mean_absolute_difference_as_percent_of_the_mean_size": 0.6, "mean_absolute_difference_in_changes_between_members_as_percent_of_their_mean_size": 2.3}}}, {"quantity": "the barrier on the lowest free path found, in meV per formula unit", "methods_and_checks": ["DFT, from structures that the learned potential PET-MAD proposed. Each semilocal functional has its own relaxations, and any other method is a single point on those of r²SCAN+rVV10. A barrier is its top over the starting state, so it leaves out the larger climb from any lower structure on the way. On a free path the rows of atoms needn't reverse in step, so its barrier depends on the cell's size. The main method is r²SCAN+rVV10. The other methods have only the saddle that is highest in the main one. Barriers have no measured values. The nearest checks against measurements follow, for r²SCAN+rVV10. The steepest slope of a uniform reversal's energy against its polarisation, in stress-free cells, against alloy films' coercive fields: 4.0 times as large on 9 values (mark 50%). This missed our marks. In clamped AlScN it's 6 times. Films switch by nuclei and moving walls. That slope's relative changes, against those of coercive fields: the changes are 39% off; 12 of 14 go the right way. This met our marks."], "members": [{"member": "n = 0 (Al32Sc16N48)", "r²SCAN+rVV10": 60.0, "r²SCAN": 58.1, "PBEsol": 56.9, "HSE06": 56.9}, {"member": "n = 1 (Al32Sc16N47As)", "r²SCAN+rVV10": 58.8, "r²SCAN": 57.0, "PBEsol": 56.4, "LDA": 57.0, "HSE06": 56.3}, {"member": "n = 2 (Al32Sc16N46As2)", "r²SCAN+rVV10": 63.2, "r²SCAN": 58.9, "PBEsol": 64.0, "LDA": 67.8, "HSE06": 57.7}, {"member": "n = 4 (Al32Sc16N44As4)", "r²SCAN+rVV10": 55.8, "r²SCAN": 53.4, "PBEsol": 54.9, "LDA": 56.1, "HSE06": 53.0}]}, {"quantity": "the polarisation that reverses by the layered hexagonal structure, in μC/cm²", "methods_and_checks": ["DFT, from structures that the learned potential PET-MAD proposed. Each semilocal functional has its own relaxations, and any other method is a single point on those of r²SCAN+rVV10. The nearest checks against measurements follow, for r²SCAN+rVV10. The polarisation, against the remanent one of AlScN, AlBN, AlYN, AlGdN, GaScN and ZnMgO films: 7% off on 15 values (mark 10%); the changes are 37% off; 6 of 6 go the right way. This met our marks."], "members": [{"member": "n = 0 (Al32Sc16N48)", "r²SCAN+rVV10": 110.5, "r²SCAN": 111.3, "PBEsol": 108.4, "LDA": 108.6}, {"member": "n = 1 (Al32Sc16N47As)", "r²SCAN+rVV10": 107.0, "r²SCAN": 107.6, "PBEsol": 105.2, "LDA": 105.6}, {"member": "n = 2 (Al32Sc16N46As2)", "r²SCAN+rVV10": 110.1, "r²SCAN": 110.4, "PBEsol": 109.2, "LDA": 110.3}, {"member": "n = 4 (Al32Sc16N44As4)", "r²SCAN+rVV10": 105.7, "r²SCAN": 105.7, "PBEsol": 104.7, "LDA": 106.0}], "agreement": {"margin": 0.3, "all methods": {"on_each_member's_sign": {"agree": 4, "disagree": 0}, "on_each_pair's_order": {"agree": 4, "disagree": 2}}, "r²SCAN against r²SCAN+rVV10": {"on_each_member's_sign": {"agree": 4, "disagree": 0}, "on_each_pair's_order": {"agree": 6, "disagree": 0}, "mean_difference": 0.425, "mean_absolute_difference_as_percent_of_the_mean_size": 0.4, "mean_absolute_difference_in_changes_between_members_as_percent_of_their_mean_size": 15.4}, "PBEsol against r²SCAN+rVV10": {"on_each_member's_sign": {"agree": 4, "disagree": 0}, "on_each_pair's_order": {"agree": 5, "disagree": 1}, "mean_difference": -1.45, "mean_absolute_difference_as_percent_of_the_mean_size": 1.3, "mean_absolute_difference_in_changes_between_members_as_percent_of_their_mean_size": 25.1}, "LDA against r²SCAN+rVV10": {"on_each_member's_sign": {"agree": 4, "disagree": 0}, "on_each_pair's_order": {"agree": 4, "disagree": 2}, "mean_difference": -0.7, "mean_absolute_difference_as_percent_of_the_mean_size": 0.9, "mean_absolute_difference_in_changes_between_members_as_percent_of_their_mean_size": 46.9}}}]}